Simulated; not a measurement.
{"formula": "La6Sb3P2Se", "space_group": "C2/m", "property": "optical response and colour of a metal", "method": {"name": "r²SCAN+rVV10", "program": "dft", "known_error": "In our tests on 21 metals, its reflectance near 633 nm missed the measured one by 4 percentage points in the median, but by 19 to 28 in copper, TiN and AuAl₂, and in an earlier test by 38 in VN."}, "notes": ["The spectrum is that of independent particles, without local fields or spin–orbit coupling. The free electrons' damping isn't calculated, but taken as 0.1 eV. The transitions between bands are smeared by 0.1 eV, and their lifetimes, which would smooth peaks and dips, are left out.", "A reflectance is a flat surface's at normal incidence, and the colour is that of its mirror reflection in daylight. They and ε are means over polarisations. The film is free-standing and has that mean ε, and the sunlight is AM1.5G. The sphere is far smaller than the wavelength, and a value for a range is a mean over photon energy. The dip is the lowest clear local minimum from 390 to 750 nm, and its place is only rough.", "r²SCAN+rVV10 misplaces the f levels of La, so the transitions from or to them are unreliable.", "The lowest plasmon is taken as the first energy at which ε₁ rises through zero with an ε₂ under 2, or under 5 if that zero is sharp. The strongest peak of energy loss can lie far higher."], "values": {"unscreened_plasma_energy_of_free_electrons_eV": 2.69, "least_unscreened_plasma_energy_over_polarisations_eV": 2.54, "polarisation_of_plasmon_and_onset": "none, as they are those of the mean ε", "lowest_plasmon_eV": 0.75, "interband_onset_eV": null, "width_of_clear_window_above_plasmon_eV": 0.23, "reflectance_percent": {"450 nm": 36, "550 nm": 31, "633 nm": 32, "650 nm": 33}, "permittivity_at_633_nm": {"ε1": 7.6, "ε2": 7.8}, "dip_in_reflectance": {"wavelength_nm": 570, "reflectance_percent": 30}, "interband_ε2": {"0.5 eV": 0.39, "0.75 eV": 0.25, "1 eV": 1.1, "1.25 eV": 4.1, "1.5 eV": 8.1, "2 eV": 7.5, "3 eV": 9.7, "5 eV": 7.6}, "colour_CIELAB": {"L*": 63, "a*": 0, "b*": -5, "C*": 5}, "sunlight_absorbed_by_an_opaque_piece_percent": 66, "daylight_through_a_10_nm_film_percent": 47, "width_of_hyperbolic_range_eV": 0.0, "absorption_of_a_small_sphere_in_water_um2_per_um3": {"400 to 700 nm": 11, "700 to 1350 nm": 3.7}, "mean_interband_ε2_from_800_to_2500_nm": 2.6}, "structure": {"cell": {"a": 19.401, "b": 4.443, "c": 8.914, "beta": 103.4}, "sites": [["La", "4i", 0.1666, 0, 0.5981], ["La", "4i", 0.1715, 0, 0.0725], ["La", "4i", 0.4938, 0, 0.2509], ["Sb", "2a", 0, 0, 0], ["Sb", "4i", 0.3358, 0, 0.6663], ["P", "4i", 0.3335, 0, 0.1675], ["Se", "2c", 0, 0, 0.5]], "relaxed_in": "r²SCAN+rVV10", "starting_structure": "a calculated one from the Alexandria database"}, "ground_state": {"method": "r²SCAN+rVV10", "program": "dft", "energy_above_hull_meV_per_atom": 32, "magnetic_order": "none"}, "notes_on_the_results": {"notes": ["The free electrons' plasma energy is 2.69 eV (2.8 along b, 2.7 at 37° from c and 2.5 at 24° from a). With the transitions between bands, the lowest plasmon lies at 0.75 eV, where the mean ε₁ rises through zero and ε₂, with the free electrons' part, is 1.9.", "Up to 8 eV, the mean ε₂ of the transitions between bands has local peaks of 8.9 at 1.7 eV, 9.9 at 2.7 eV and 8.7 at 5.8 eV. It is already over 1 at 0.3 eV, the lowest energy that is looked at, so no onset is given. But it falls under 1 higher up. Counting only energies below 5 eV, it stays there longest from 0.40 eV, and that stretch ends at 0.98 eV. It stays under 1 from the plasmon up to 0.98 eV, which is a clear window of 0.23 eV.", "At 633 nm, depending on the polarisation, the reflectance runs from 30 to 36%, a contrast of 6 points.", "Between 0.5 and 5 eV, a small sphere of it in water absorbs with its most prominent peak at 0.68 eV, where its cross-section for each volume is 29 μm² per μm³ and ε is −3.3 + 2.3i for the polarisation that absorbs most. By 5 eV that cross-section has risen further, to 48. The sphere's plasmon needs ε₁ near −3.5 and a small ε₂.", "From 5.87 eV to 6.06 eV, ε₁ is negative for one polarisation and positive for another. But to count as hyperbolic it has to be larger in size than ε₂ in both, and no such range is 0.05 eV wide. Within that stretch it comes nearest at 5.98 eV, where ε is −0.32 + 8.4i at 4° from c and 0.31 + 8.4i nearly perpendicular to the bc plane."]}, "run_times": {"this_property": ["r²SCAN+rVV10 single point with independent-particle optics (12 atoms, 160 k-points, 80-point k-mesh for the optics, 243 bands, k·p interpolation between the k-points): 87 s on 16 vCPUs (AMD EPYC)."]}}